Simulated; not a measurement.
{"formula": "C11H14N2O3", "space_group": "P1", "property": "band gap", "method": {"name": "HSE06, without phonons or spin–orbit coupling, but for the values that name the coupling", "program": "dft", "known_error": ""}, "notes": ["HSE06's band edges were sought on its k-mesh, at points where the ground state's bands lie at or near their edges, and where its own levels pointed to a narrower gap. So a place that symmetry doesn't fix is usually taken from those bands, and is only rough.", "Coordinates of k are in the reciprocal axes of the conventional cell."], "values": {"band_gap_eV": 3.44, "gap_type": "indirect, but nearly direct", "valence_top_at": "zone-boundary point k = (0.5, −0.5, 0)", "conduction_bottom_at": "near k = (−0.32, 0.36, 0.32)", "least_direct_gap_eV": 3.45, "least_direct_gap_at": "near k = (−0.37, 0.44, 0.27)", "band_gap_with_spin_orbit_eV": 3.44}, "structure": {"cell": {"a": 8.23, "b": 8.1, "c": 8.413, "alpha": 97.83, "beta": 95.59, "gamma": 95.5}, "sites": [["C", "1a", 0, 0, 0], ["C", "1a", 0.025, 0.1069, 0.5027], ["C", "1a", 0.0729, 0.7922, 0.1635], ["C", "1a", 0.1428, 0.1042, 0.0647], ["C", "1a", 0.1725, 0.2615, 0.0026], ["C", "1a", 0.217, 0.8975, 0.2321], ["C", "1a", 0.2515, 0.0522, 0.1833], ["C", "1a", 0.3671, 0.4772, 0.4844], ["C", "1a", 0.435, 0.6307, 0.0237], ["C", "1a", 0.4343, 0.7671, 0.9183], ["C", "1a", 0.4658, 0.9229, 0.4063], ["C", "1a", 0.5104, 0.392, 0.5201], ["C", "1a", 0.5466, 0.3413, 0.6721], ["C", "1a", 0.6134, 0.3587, 0.4004], ["C", "1a", 0.6206, 0.2242, 0.965], ["C", "1a", 0.6832, 0.2593, 0.7024], ["C", "1a", 0.7511, 0.2751, 0.4307], ["C", "1a", 0.7877, 0.2254, 0.5804], ["C", "1a", 0.8813, 0.7023, 0.5902], ["C", "1a", 0.9164, 0.5259, 0.1421], ["C", "1a", 0.9641, 0.8452, 0.05], ["C", "1a", 1.0176, 0.6066, 0.6472], ["H", "1a", 0.0832, 0.2217, 0.4683], ["H", "1a", 0.1187, 0.04, 0.5583], ["H", "1a", 0.0846, 0.282, 0.9029], ["H", "1a", 0.1243, 0.6243, 0.4358], ["H", "1a", 0.2172, 0.5194, 0.891], ["H", "1a", 0.3616, 0.1337, 0.234], ["H", "1a", 0.3496, 0.5166, 0.3651], ["H", "1a", 0.3105, 0.7885, 0.8726], ["H", "1a", 0.4986, 0.8819, 0.9874], ["H", "1a", 0.4512, 0.0468, 0.4694], ["H", "1a", 0.4648, 0.3669, 0.7635], ["H", "1a", 0.5223, 0.8482, 0.4901], ["H", "1a", 0.5428, 0.9348, 0.3089], ["H", "1a", 0.4975, 0.1616, 0.9218], ["H", "1a", 0.5005, 0.7302, 0.8147], ["H", "1a", 0.5851, 0.4004, 0.2847], ["H", "1a", 0.612, 0.3566, 1.0061], ["H", "1a", 0.6739, 0.1658, 0.0641], ["H", "1a", 0.7651, 0.6377, 0.6123], ["H", "1a", 0.8297, 0.2476, 0.337], ["H", "1a", 0.8012, 0.5706, 0.1738], ["H", "1a", 0.897, 0.827, 0.6621], ["H", "1a", 0.8535, 0.7652, -0.0016], ["H", "1a", 0.8775, 0.7156, 0.4627], ["H", "1a", 0.9345, 0.4095, 0.1887], ["H", "1a", 0.9172, 0.5068, 0.0113], ["H", "1a", 0.9171, 0.0411, 0.9091], ["H", "1a", 0.9595, 0.0272, 0.3959], ["O", "1a", 0.0239, 0.5559, 0.7789], ["O", "1a", 0.0538, 0.642, 0.217], ["O", "1a", 0.3104, 0.8324, 0.3447], ["O", "1a", 0.5457, 0.6283, 0.1322], ["O", "1a", 0.7278, 0.2032, 0.8426], ["O", "1a", 0.9173, 0.1441, 0.6223], ["N", "1a", 0.1346, 0.5834, 0.5457], ["N", "1a", 0.2657, 0.5027, 0.5902], ["N", "1a", 0.2956, 0.3712, 0.0592], ["N", "1a", 0.3066, 0.5092, 0.983]], "relaxed_in": "r²SCAN+rVV10", "starting_structure": "a measured one from the Crystallography Open Database"}, "ground_state": {"method": "r²SCAN+rVV10", "program": "dft", "energy_above_hull_meV_per_atom": 236, "band_gap_eV": 2.67, "magnetic_order": "none"}, "notes_on_the_results": {"notes": ["At their nearest, the two edges' k-points lie 0.30 Å⁻¹ apart.", "Spin–orbit coupling doesn't change the gap in r²SCAN on this structure, and so is taken not to change HSE06's.", "The remaining notes are on the crystal's structure and ground state.", "Its volume ends 8% smaller than in the measured structure from which it began. The calculation leaves out thermal and zero-point expansion."]}, "run_times": {"this_property": ["HSE06 single point with band energies (60 atoms, 3×3×3 k-mesh, bands at 9 k-points): 74 s on 32 vCPUs (Intel Xeon).", "r²SCAN single point, 2 runs (60 atoms): 18 s (3×3×3 k-mesh) and 42 s (90 k-points) on 16 vCPUs (Intel Xeon).", "r²SCAN single point with band energies, 3 runs (60 atoms, 3×3×3 k-mesh): from 13 s (bands at 15 k-points) to 61 s (bands at 108 k-points) on 16 vCPUs (Intel Xeon), summing to 1.8 min.", "r²SCAN+SOC single point with band energies (60 atoms, 3×3×3 k-mesh, with a search for the band edges over many further k-points): 2.4 min on 16 vCPUs (Intel Xeon).", "Together these used 2.0 vCPU-hours.", "Of these, the runs added for a study of the band edges with spin–orbit coupling (methods run: r²SCAN, r²SCAN+SOC) used 83 vCPU-minutes.", "A calculation may also rest on runs that weren't added for it."]}}